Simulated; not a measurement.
{"formula": "MgZr5Zn4", "space_group": "P4/mmm", "property": "orbital make-up of the electronic states", "method": {"name": "r²SCAN, with Löwdin's projections of the states", "program": "our DFT code", "known_error": "In our tests on 61 crystals, our DFT code and VASP agreed within 0.05 eV on a centre and 1 point on a share nine times in ten, but another choice of orbitals often changes a share by 10 to 60% of itself, and typically moves a centre by 0.1 eV, or by 0.3 for an early metal's d and 0.7 for a metal's p."}, "notes": ["Our DFT code projects the states on free atoms' orbitals, made orthogonal by Löwdin's method, and our own script averages over energy, so counts and shares are approximate.", "A shell's centre is the mean energy of the middle 80% of its filled states, over all its element's atoms, and its marks are the means around their 10% and 90% points. Its count includes its share of the bonds, so a formally empty shell has one too.", "In our tests against measurement (in arXiv:1505.05245 and arXiv:2007.11150), r²SCAN put the d states of Zn and Cd 1.6 to 3.2 eV too high.", "Energies are from the Fermi level, and states are counted down to −17 eV. A shell may have gaps between its marks, so its centre is a mean and needn't be a level. Weight in a distant band can pull a mark far out, and the centre too.", "Densities of states are of both spins, and are converged to about 5%, except beside narrow peaks and in dips. Those at the Fermi level are averaged over about 0.1 eV, so beside a steep edge they take in its tail.", "The rest of the states lies in shells that aren't named, such as most elements' outer s, or in no orbital, as between the atoms. Most metals' empty p shells aren't projected on, so their neighbours' counts and shares take in part of that weight."], "structure": {"cell": {"a": 3.349, "c": 16.966}, "sites": [["Mg", "1a", 0, 0, 0], ["Zr", "1d", 0.5, 0.5, 0.5], ["Zr", "2h", 0.5, 0.5, 0.1113], ["Zr", "2h", 0.5, 0.5, 0.306], ["Zn", "2g", 0, 0, 0.2076], ["Zn", "2g", 0, 0, 0.4029]], "relaxed_in": "r²SCAN", "starting_structure": "a calculated one from the Alexandria database"}, "values": {"filled_shells": {"Zr 4d": {"electrons_per_atom": 3.5, "centre_eV": -1.6, "lower_mark_eV": -4.6, "upper_mark_eV": -0.4}, "Zn 3d": {"electrons_per_atom": 9.9, "centre_eV": -7.27, "lower_mark_eV": -7.4, "upper_mark_eV": -7.1}}, "states_at_the_fermi_level_per_eV_per_atom": 0.24, "mean_states_per_eV_per_atom_in_ranges_from_the_fermi_level": {"−1.5 to 0 eV": 0.81, "−0.3 to 0 eV": 0.55, "0 to 0.3 eV": 0.3, "0 to 1.5 eV": 0.71}, "shares_at_the_fermi_level_percent": {"Zr 4d": 73, "Zn 3d": 1, "the rest": 26}, "states_at_the_fermi_level_per_eV_per_atom_of_its_element": {"Zr 4d": 0.35, "Zn 3d": 0.005}}, "ground_state": {"method": "r²SCAN", "program": "our DFT code", "energy_above_hull_meV_per_atom": 29, "magnetic_order": "none"}, "notes_on_the_results": {"notes": ["Within 1.5 eV of the Fermi level the density of states, per eV and atom and averaged over about 0.1 eV, is highest (1.20) at −0.70 eV. It stays above half of that from −2.08 to −0.18 eV, which reaches beyond those 1.5 eV. Within 1.5 eV of the Fermi level it is lowest (0.20) at +0.05 eV."]}, "run_times": {"this_property": ["Our DFT code, r²SCAN single point with density of states (10 atoms, 363 k-points, 1,600-point k-mesh for the density of states): 21 s on 16 vCPUs (AMD EPYC)."]}}